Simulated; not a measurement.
{"formula": "Mg2Cd3Se5", "space_group": "I-4m2", "property": "band gap", "method": {"name": "HSE06, without phonons or spin–orbit coupling, but for the values that name the coupling", "program": "dft", "known_error": "In our tests on 150 semiconductors to which it gave 1 to 4 eV, HSE06 missed the measured gap by 0.3 eV on average, and was up to about 1 eV too narrow in ionic ones."}, "notes": ["The change that spin–orbit coupling makes to the gap is from HSE06 made self-consistent with it.", "In our tests on 16 gaps under 4 eV, HSE06 with the coupling was 0.2 eV narrower than measured on average, and it can be 1 eV narrower in an ionic crystal."], "structure": {"cell": {"a": 4.27, "c": 30.065}, "sites": [["Mg", "4e", 0, 0, 0.4008], ["Cd", "2a", 0, 0, 0], ["Cd", "4e", 0, 0, 0.1984], ["Se", "2c", 0, 0.5, 0.25], ["Se", "4f", 0, 0.5, 0.0519], ["Se", "4f", 0, 0.5, 0.6466]], "relaxed_in": "r²SCAN+rVV10", "starting_structure": "a calculated one, made by putting other elements into a structure from the Materials Project or the Crystallography Open Database and relaxing it with the learned potential PET-OMat"}, "values": {"band_gap_eV": 2.25, "gap_type": "direct", "valence_top_at": "Γ", "conduction_bottom_at": "Γ", "least_direct_gap_eV": 2.25, "band_gap_with_spin_orbit_eV": 2.12, "least_direct_gap_with_spin_orbit_eV": 2.12}, "ground_state": {"method": "r²SCAN+rVV10", "program": "dft", "energy_above_hull_meV_per_atom": 12, "band_gap_eV": 1.78, "magnetic_order": "none"}, "run_times": {"this_property": ["HSE06 single point, 2 runs (10 atoms): 14 s (25 k-points) and 63 s (49 k-points) on 16 vCPUs (AMD EPYC).", "r²SCAN+SOC single point with band energies (10 atoms, 25 k-points, with a search for the band edges): 68 s on 16 vCPUs (AMD EPYC).", "HSE06+SOC single point (10 atoms, 25 k-points): 92 s on 16 vCPUs (AMD EPYC).", "r²SCAN single point, 2 runs (10 atoms): 6 s (49 k-points) and 10 s (144 k-points) on 4 vCPUs (AMD EPYC).", "r²SCAN single point with band energies, 2 runs (10 atoms, 49 k-points): 15 s (bands at 33 k-points) and 15 s (bands at 3 k-points) on 4 vCPUs (AMD EPYC).", "Together these used 66 vCPU-minutes."]}}